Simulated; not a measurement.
{"formula": "Sc2ZrFe4Ge4", "space_group": "Immm", "property": "Bader charges", "method": {"name": "r²SCAN, with Bader's analysis of the density", "program": "our DFT code", "known_error": "In our tests on over 100 crystals, our DFT code's and VASP's mean charges of an element differed by 0.01 e in the median, and by about 0.3 e at most, in perchlorates, where our DFT code's match a calculation with all the electrons."}, "notes": ["Sites are numbered by element in the order of the structure's list, and are given only where an element's atoms differ by 0.05 e or more.", "A Bader charge is not an oxidation state: in a salt it's usually smaller, and in an alloy it also counts how the atoms share the space.", "Our own script averages the atoms' charges, and gives any maximum of the density on a bond between two like atoms of a non-metal or metalloid to those atoms.", "Electrons between the atoms, as in an electride, count as an atom's unless the density has a maximum there.", "The remaining notes are on the crystal's structure and ground state.", "r²SCAN puts the magnetic metals Cr, Fe and Co too low in energy beside many of their compounds, so one that has been made can seem unstable, most of all where that element is among its competing phases.", "r²SCAN can give a metal moments that are too large, or that the real one lacks, and can choose the wrong order."], "caution": "The crystal's structure or ground state is in some doubt; see the notes after the results.", "structure": {"cell": {"a": 3.983, "b": 6.697, "c": 12.986}, "sites": [["Sc", "4i", 0, 0, 0.376], ["Zr", "2b", 0, 0.5, 0.5], ["Fe", "8l", 0, 0.1803, 0.1754], ["Ge", "4g", 0, 0.303, 0], ["Ge", "4j", 0.5, 0, 0.2261]], "relaxed_in": "r²SCAN", "starting_structure": "a calculated one from the Open Quantum Materials Database"}, "values": {"mean_charges_e": {"Sc": 1.52, "Zr": 1.6, "Fe": -0.05, "Ge": -1.11}, "charges_of_unlike_sites_e": {"Ge1": -1.3, "Ge2": -0.93}, "mean_basin_volumes_Å3": {"Sc": 11.0, "Zr": 15.2, "Fe": 13.7, "Ge": 20.3}}, "ground_state": {"method": "r²SCAN", "program": "our DFT code", "energy_above_hull_meV_per_atom": 42, "magnetic_order": "antiferromagnetic"}, "notes_on_the_results": {"notes": ["The remaining notes are on the crystal's structure and ground state.", "In its magnetic order, a distortion shifts atoms by up to 0.02 Å, which is averaged out in the structure that is given."]}, "run_times": {"this_property": ["Our DFT code, r²SCAN single point with Bader charges (22 atoms, 256 k-points, spin-polarised): 89 s on 16 vCPUs (AMD EPYC)."]}}